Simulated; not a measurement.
{"material": "amorphous La₇₆Ba₁₈Hf₆ oxide", "nominal_atomic_percent": {"Ba": 7.38, "Hf": 2.46, "La": 31.15, "O": 59.02}, "how_its_cells_were_made": "The learned potential PET-MAD-S 1.6 cooled 6 melts of about 100 atoms (starting temperature 3800 to 4000 K) at 84 to 87 K/ps, with its pressure corrected to DFT's, to 45% of their starting temperature, and then to 300 K in a few ps. VASP, in r²SCAN+rVV10 without spin, then relaxed each glass's atoms and volume at 0 K. Springs kept the hot anions from pairing. So fast a quench leaves more disorder than a real glass has, and the composition may really crystallise or unmix.", "cell": "Number 3 of 6. One cell's values scatter about the glass's.", "atoms_in_the_cell": {"Ba": 7, "Hf": 2, "La": 32, "O": 59}, "structure": {"method": "A learned potential's quench, last relaxed in r²SCAN+rVV10 by our DFT code.", "cubic_cell_side_angstrom": 12.131, "positions_angstrom": {"Ba": [[3.05, 4.11, 10.71], [11.39, 11.56, 10.86], [11.9, 2.6, 8.77], [5.02, 1.28, 5.78], [5.61, 3.29, 1.65], [4.02, 7.87, 4.59], [5.86, 10.14, 6.84]], "Hf": [[2.45, 0.48, 11.74], [7.14, 8.06, 2.85]], "La": [[11.26, 1.77, 2.09], [12.05, 0.97, 5.63], [8.48, 11.73, 0.94], [5.43, 11.22, 2.71], [4.83, 9.97, 11.72], [11.01, 9.83, 7.43], [2.43, 10.97, 8.88], [9.17, 3.24, 11.36], [1.62, 10.27, 1.89], [5.78, 1.17, 10.41], [2.98, 4.08, 6.93], [5.93, 4.9, 4.82], [10.59, 6.14, 9.68], [10.08, 8.26, 0.64], [2.77, 1.56, 2.64], [4.33, 6.82, 1.02], [2.3, 10.6, 5.55], [8.54, 7.33, 6.65], [1.21, 7.19, 7.35], [8.04, 9.53, 9.66], [8.62, 2.32, 4.79], [12.08, 5.1, 0.72], [1.66, 8.25, 10.97], [9.14, 5.29, 2.72], [11.42, 4.71, 5.61], [11.58, 8.19, 3.94], [7.22, 6.13, 11.41], [2.15, 5.0, 3.37], [4.6, 7.2, 8.69], [8.98, 10.82, 4.48], [8.41, 0.55, 7.87], [6.68, 4.0, 8.38]], "O": [[6.72, 7.98, 8.1], [9.17, 5.28, 5.24], [4.36, 5.7, 3.05], [3.19, 8.52, 6.95], [9.31, 0.58, 3.05], [10.23, 3.67, 1.4], [2.57, 5.8, 8.65], [1.69, 8.88, 3.92], [7.43, 3.76, 3.37], [4.86, 5.96, 10.87], [9.97, 1.13, 0.04], [6.69, 8.48, 11.35], [0.68, 8.96, 8.9], [9.62, 8.06, 8.74], [11.61, 9.41, 1.83], [6.97, 6.41, 1.74], [6.97, 3.66, 11.82], [10.91, 2.74, 4.3], [3.74, 3.56, 4.79], [7.51, 0.19, 5.6], [8.45, 5.16, 9.57], [1.14, 3.25, 2.33], [11.73, 5.92, 3.09], [9.24, 7.79, 2.92], [3.72, 11.64, 7.16], [3.95, 11.85, 10.55], [11.84, 7.16, 11.55], [11.41, 4.12, 10.81], [9.79, 11.18, 8.88], [11.22, 7.65, 6.17], [3.54, 2.08, 0.18], [6.36, 11.98, 0.24], [1.58, 10.58, 11.44], [11.65, 5.21, 7.86], [7.67, 10.09, 2.62], [3.71, 9.0, 9.91], [6.74, 7.44, 4.67], [9.43, 6.0, 0.17], [1.02, 0.52, 1.11], [1.72, 5.67, 5.58], [6.69, 11.45, 9.06], [1.64, 0.15, 4.03], [9.35, 10.11, 11.66], [10.14, 1.69, 6.82], [4.47, 10.51, 4.62], [7.81, 2.13, 9.44], [0.98, 2.85, 6.55], [4.74, 2.9, 8.93], [2.32, 5.62, 0.81], [6.87, 3.12, 6.27], [3.01, 8.66, 0.69], [5.04, 1.27, 3.22], [11.18, 10.6, 5.11], [8.64, 9.6, 6.44], [3.55, 11.54, 1.32], [0.72, 11.52, 7.26], [1.42, 1.05, 10.15], [5.32, 8.71, 2.27], [5.13, 5.41, 6.96]]}}, "density": {"method": "The volume that VASP's r²SCAN+rVV10 gave after the learned potential's quench.", "known_error": "It was 4% from the measured density (root mean square) in 45 oxide glasses and dense films.", "g_per_cm3": 6.24}, "thermal_conductivity": {"method": "Calculated by the harmonic theory of Allen and Feldman, in r²SCAN+rVV10 without spin, by our plane-wave PAW DFT code. That relaxed the cell's atoms again at its volume, to 0.003 eV/Å, and found its force constants by perturbation theory, at 500 eV and Γ. They were interpolated to 4×4×4 wavevectors, with the long-ranged forces of the Born charges. A mode's diffusivity sums its couplings to the others by the heat flux, and we gave that sum's delta function a Gaussian's standard deviation of 0.73 meV, which is four spacings of the lower half of the modes. The modes have Bose–Einstein statistics, and the structure is frozen at every temperature. Anharmonicity, the long free paths of sound waves, any electrons' heat and a film's interfaces are left out.", "known_error": "It usually reads low, and it failed its check on films. For about 55 bulk oxide glasses at room temperature, it gave a median 0.8 of the measured value, and 0.65 to 1.1 for eight in ten. About a quarter of those were measured as diffusivities, which we multiplied by our own heat capacities. For 19 oxide and nitride films the median was 0.8 too, but that range was 0.5 to 1.6, and it predicted the changes between one laboratory's films no better than assuming none. In–Zn and In–Ga–Zn oxides read 0.45 to 0.75, and no oxide of Hf or Zr could be checked. Other temperatures are nearly unchecked, and the cold values can be much lower still, as Si₃N₄'s was at 100 K.", "cautions": ["Some of these results are doubtful; see the notes after them."], "at_300_k_w_per_m_k": 0.707, "along_x_y_and_z_at_300_k_w_per_m_k": [0.743, 0.666, 0.712], "by_temperature_w_per_m_k": {"100 K": 0.449, "150 K": 0.565, "200 K": 0.635, "250 K": 0.679, "300 K": 0.707, "400 K": 0.739, "500 K": 0.756, "600 K": 0.765}, "notes_on_the_results": {"cautions": ["In this cell, the Bragg reflections are near or over our limit for a glass, so there may be some crystalline order."]}}, "dielectric_response": {"method": "Perturbation theory in r²SCAN+rVV10 by our DFT code, on a shifted 2×2×2 mesh, with the ions' part from the harmonic modes at Γ. One soft mode can dominate that part in a cell.", "known_error": "These weren't themselves checked against measurements. In 356 oxide cells both constants were a median 2% above those of a method in VASP, whose static constant erred by about 25% against measured oxides. That one was 1.6 to 1.8 times too high for five of nine films with much La or Zr, and only 0.4 to 0.6 of the four highest measured constants, those of Nb₂O₅, SrTa₂O₆, LaLuO₃ and a bismuth borate.", "electronic_dielectric_constant": 4.21, "static_dielectric_constant": 26.6, "mean_born_charges_e": {"Ba": 2.74, "Hf": 4.45, "La": 4.02, "O": -2.66}}, "run_times": ["r²SCAN+rVV10 relaxation, perturbation theory with a field and Allen–Feldman sums in our DFT code (100 atoms): 884 s on 16 vCPUs (AMD EPYC)."]}